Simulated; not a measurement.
{"formula": "Ag2TiV2Te6", "space_group": "C2/m", "property": "orbital make-up of the electronic states", "method": {"name": "r²SCAN+rVV10, with Löwdin's projections of the states", "program": "our DFT code", "known_error": "In our tests on 61 crystals, our DFT code and VASP agreed within 0.05 eV on a centre and 1 point on a share nine times in ten, but another choice of orbitals often changes a share by 10 to 60% of itself, and typically moves a centre by 0.1 eV, or by 0.3 for an early metal's d and 0.7 for a metal's p."}, "notes": ["Our DFT code projects the states on free atoms' orbitals, made orthogonal by Löwdin's method, and our own script averages over energy, so counts and shares are approximate.", "A shell's centre is the mean energy of the middle 80% of its filled states, over all its element's atoms, and its marks are the means around their 10% and 90% points. Its count includes its share of the bonds, so a formally empty shell has one too.", "Energies are from the Fermi level, and states are counted down to −12 eV, or −17 for Ti 3d, V 3d, Te 5s and Te 5p. A shell may have gaps between its marks, so its centre is a mean and needn't be a level. Weight in a distant band can pull a mark far out, and the centre too.", "Densities of states are of both spins, and are converged to about 5%, except beside narrow peaks and in dips. Those at the Fermi level are averaged over about 0.1 eV, so beside a steep edge they take in its tail.", "The rest of the states lies in shells that aren't named, such as most elements' outer s, or in no orbital, as between the atoms. Most metals' empty p shells aren't projected on, so their neighbours' counts and shares take in part of that weight.", "These states are calculated without spin–orbit coupling, which would split Te 5p.", "The remaining notes are on the crystal's structure and ground state.", "r²SCAN+rVV10 can give a metal moments that are too large, or that the real one lacks, and can choose the wrong order."], "caution": "The crystal's structure or ground state is in some doubt; see the notes after the results.", "values": {"filled_shells": {"Ag 4d": {"electrons_per_atom": 9.9, "centre_eV": -4.35, "lower_mark_eV": -5.1, "upper_mark_eV": -2.8}, "Ti 3d": {"electrons_per_atom": 2.7, "centre_eV": -2.41, "lower_mark_eV": -5.9, "upper_mark_eV": -0.8}, "V 3d": {"electrons_per_atom": 3.8, "centre_eV": -1.53, "lower_mark_eV": -4.0, "upper_mark_eV": -0.5}, "Te 5s": {"electrons_per_atom": 1.8, "centre_eV": -11.41, "lower_mark_eV": -12.2, "upper_mark_eV": -8.8}, "Te 5p": {"electrons_per_atom": 4.5, "centre_eV": -3.02, "lower_mark_eV": -5.2, "upper_mark_eV": -1.1}}, "states_at_the_fermi_level_per_eV_per_atom": 0.23, "mean_states_per_eV_per_atom_in_ranges_from_the_fermi_level": {"−1.5 to 0 eV": 0.65, "−0.3 to 0 eV": 0.18, "0 to 0.3 eV": 0.33, "0 to 1.5 eV": 0.59}, "shares_at_the_fermi_level_percent": {"V 3d": 46, "Te 5p": 40, "Ti 3d": 7, "Ag 4d": 1, "Te 5s": 1, "the rest": 4}, "states_at_the_fermi_level_per_eV_per_atom_of_its_element": {"Ag 4d": 0.013, "Ti 3d": 0.18, "V 3d": 0.6, "Te 5s": 0.004, "Te 5p": 0.17}}, "structure": {"cell": {"a": 6.708, "b": 11.536, "c": 7.576, "beta": 106.02}, "sites": [["Ag", "4g", 0, 0.1821, 0], ["Ti", "2c", 0, 0, 0.5], ["V", "4h", 0, 0.3522, 0.5], ["Te", "4i", 0.2541, 0, 0.2573], ["Te", "8j", 0.23, 0.1717, 0.7181]], "relaxed_in": "r²SCAN+rVV10", "starting_structure": "a calculated one from the Alexandria database"}, "ground_state": {"method": "r²SCAN+rVV10", "program": "our DFT code", "energy_above_hull_meV_per_atom": 106, "magnetic_order": "ferromagnetic", "kind_of_order_is_decided_in_this_method": false}, "notes_on_the_results": {"notes": ["Within 1.5 eV of the Fermi level the density of states, per eV and atom and averaged over about 0.1 eV, is highest (1.17) at +0.70 eV. It stays above half of that from +0.38 to +0.93 eV. Within 1.5 eV of the Fermi level it is lowest (0.16) at −0.15 eV.", "The remaining notes are on the crystal's structure and ground state.", "The magnetic order is undecided, since the lowest states are too close to rank with confidence."]}, "run_times": {"this_property": ["Our DFT code, r²SCAN+rVV10 single point with density of states (11 atoms, 245 k-points, 1,296-point k-mesh for the density of states, spin-polarised): 3.6 min on 16 vCPUs (Intel Xeon)."]}}